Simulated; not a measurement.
{"formula": "AgPd3Cl8", "space_group": "C2/m", "property": "magnetic ground state among collinear orders", "method": {"name": "r²SCAN+rVV10", "program": "dft", "known_error": "On insulators without a U in our tests, it told rightly whether a magnet has a net moment or is an antiferromagnet in 124 of 135, missed measured ordered moments by 0.4 μB on average, and gave an order to 9 of 22 that really have none. Its competing phases and elements may have used any of our builds. Put on one zero, their energies agreed within 0.13 meV per atom in nine of ten, but about one magnetic run in fifty ended in another state."}, "notes": ["The moments are spins alone, and a site's is that within a sphere whose radius is about 0.4 of its atom's shortest bond.", "A label such as Cl3 counts that element's sites, in the structure's order.", "Without a U, the gap in r²SCAN+rVV10 of a compound with moments on an open d shell can be several times too narrow."], "caution": "Some of these results are doubtful; see the notes after them.", "values": {"magnetic_order": "antiferromagnetic", "kind_of_order_is_decided_in_this_method": true, "net_moment_μB_per_formula_unit": 0.0, "site_moments_μB": {"Ag": [0.33, -0.33], "Cl3": [0.1, -0.1]}, "list_of_orders": [{"order": "the ground state's order (spins opposed in all of the Ag–Ag pairs at 6.69 Å and all at 6.81 Å)", "energy_meV_per_magnetic_atom": -46}, {"order": "spins opposed in none of the Ag–Ag pairs at 6.69 Å and all at 6.81 Å", "energy_meV_per_magnetic_atom": -41}, {"order": "no moments", "energy_meV_per_magnetic_atom": 0}]}, "structure": {"cell": {"a": 13.595, "b": 6.821, "c": 6.635, "beta": 114.78}, "sites": [["Ag", "2a", 0, 0, 0], ["Pd", "2b", 0, 0.5, 0], ["Pd", "4e", 0.25, 0.25, 0], ["Cl", "4i", 0.2671, 0, 0.2499], ["Cl", "4i", 0.2062, 0, 0.739], ["Cl", "8j", -0.0349, 0.2643, 0.7301]], "relaxed_in": "r²SCAN+rVV10", "starting_structure": "a calculated one from the Alexandria database"}, "ground_state": {"method": "r²SCAN+rVV10", "program": "dft", "energy_above_hull_meV_per_atom": 56}, "notes_on_the_results": {"notes": ["By their coarse meshes of k-points, the list's energies can be several meV off.", "The crystal's relaxation moved far from the starting structure.", "Spins are opposed in all of the Ag–Ag pairs at 6.63 Å and in all at 6.82 Å. The spins form alternating (1 1 −1) layers, 4.7 Å apart.", "This is the lowest state found from 12 collinear starts. The list's distances and energies, per Ag, are from rougher runs with fewer k-points, on the structure relaxed from parallel spins. With the two compared states relaxed and with the full k-points, this state lies 50 meV per Ag below the state without moments."]}}